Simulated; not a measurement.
{"formula": "C24H22FeN4O2", "space_group": "P-1", "property": "orbital make-up of the electronic states", "method": {"name": "r²SCAN+rVV10, with Löwdin's projections of the states", "program": "our DFT code", "known_error": "In our tests on 61 crystals, our DFT code and VASP agreed within 0.05 eV on a centre and 1 point on a share nine times in ten, but another choice of orbitals often changes a share by 10 to 60% of itself, and typically moves a centre by 0.1 eV, or by 0.3 for an early metal's d and 0.7 for a metal's p."}, "notes": ["Our DFT code projects the states on free atoms' orbitals, made orthogonal by Löwdin's method, and our own script averages over energy, so counts and shares are approximate.", "A shell's centre is the mean energy of the middle 80% of its filled states, over all its element's atoms, and its marks are the means around their 10% and 90% points. Its count includes its share of the bonds, so a formally empty shell has one too.", "Energies are from the valence-band top, and states are counted down to −12 eV. A shell may have gaps between its marks, so its centre is a mean and needn't be a level. Weight in a distant band can pull a mark far out, and the centre too.", "The shares of the highest filled and the lowest empty state are means over any states that are degenerate with them. Those within 0.3 eV can differ, since a flatter band nearby can outweigh that state.", "The rest of the states lies in shells that aren't named, such as most elements' outer s, or in no orbital, as between the atoms. Most metals' empty p shells aren't projected on, so their neighbours' counts and shares take in part of that weight.", "The remaining notes are on the crystal's structure and ground state.", "In a crystal of molecules, the gap in r²SCAN+rVV10 was typically 35 to 45% narrower than by G₀W₀ in our tests."], "caution": "Some of these results are doubtful; see the notes after them.", "values": {"filled_shells": {"N 2p": {"electrons_per_atom": 3.6, "centre_eV": -4.93, "lower_mark_eV": -10.2, "upper_mark_eV": -1.3}, "H 1s": {"electrons_per_atom": 0.7, "centre_eV": -6.7, "lower_mark_eV": -10.2, "upper_mark_eV": -4.1}, "Fe 3d": {"electrons_per_atom": 6.7, "centre_eV": -0.63, "lower_mark_eV": -3.6, "upper_mark_eV": 0.0}, "C 2p": {"electrons_per_atom": 2.8, "centre_eV": -5.55, "lower_mark_eV": -9.9, "upper_mark_eV": -1.9}, "O 2p": {"electrons_per_atom": 4.7, "centre_eV": -3.34, "lower_mark_eV": -6.8, "upper_mark_eV": -1.2}}, "shares_within_0.3_eV_of_the_valence_band_top_percent": {"Fe 3d": 80, "C 2p": 17, "N 2p": 1, "O 2p": 1, "the rest": 1}, "shares_within_0.3_eV_of_the_conduction_band_bottom_percent": {"C 2p": 56, "Fe 3d": 18, "N 2p": 17, "O 2p": 3, "H 1s": 1, "the rest": 5}, "shares_of_the_highest_filled_state_percent": {"Fe 3d": 81, "C 2p": 15, "N 2p": 1, "O 2p": 1, "the rest": 1}, "shares_of_the_lowest_empty_state_percent": {"C 2p": 47, "Fe 3d": 32, "N 2p": 12, "O 2p": 4, "H 1s": 1, "the rest": 5}}, "structure": {"cell": {"a": 6.317, "b": 7.755, "c": 9.729, "alpha": 84.7, "beta": 88.94, "gamma": 85.15}, "sites": [["N", "2i", 0.0527, 0.8865, 0.3684], ["N", "2i", 0.2757, 0.3377, 0.6846], ["H", "2i", 0.0621, 0.1785, 0.6731], ["H", "2i", 0.0661, 0.6618, 0.1273], ["H", "2i", 0.0853, 0.6948, 0.5296], ["H", "2i", 0.1769, 0.4731, 0.3478], ["H", "2i", 0.181, 0.5396, 0.803], ["H", "2i", 0.2337, 0.269, 0.0686], ["H", "2i", 0.2528, 0.8654, 0.5385], ["H", "2i", 0.3216, 0.0052, 0.7967], ["H", "2i", 0.4069, 0.8312, 0.0442], ["H", "2i", 0.4004, 0.1494, 0.5617], ["H", "2i", 0.475, 0.3254, 0.2222], ["Fe", "1a", 0, 0, 0], ["C", "2i", 0.005, 0.8908, 0.819], ["C", "2i", 0.0763, 0.2243, 0.0726], ["C", "2i", 0.0823, 0.739, 0.0302], ["C", "2i", 0.1253, 0.0286, 0.2984], ["C", "2i", 0.1868, 0.7813, 0.4693], ["C", "2i", 0.2159, 0.924, 0.8562], ["C", "2i", 0.2626, 0.8298, 0.9863], ["C", "2i", 0.3122, 0.4802, 0.7453], ["C", "2i", 0.3297, 0.5281, 0.3378], ["C", "2i", 0.3628, 0.6788, 0.3985], ["C", "2i", 0.435, 0.2619, 0.6136], ["C", "2i", 0.4948, 0.4464, 0.2654], ["O", "2i", 0.2908, 0.0897, 0.3289]], "relaxed_in": "r²SCAN+rVV10", "starting_structure": "a measured one from the Crystallography Open Database"}, "ground_state": {"method": "r²SCAN+rVV10", "program": "our DFT code", "energy_above_hull_meV_per_atom": 198, "magnetic_order": "none"}, "notes_on_the_results": {"notes": ["What a shell has below the lowest energy that is counted, as in the 2s bands of N, O and F, is left out, so its count can be short. That limit may run through a band here, so the marks and centres of N 2p and H 1s may depend on it.", "The remaining notes are on the crystal's structure and ground state.", "Its volume ends 5% smaller than in the measured structure from which it began. The calculation leaves out thermal and zero-point expansion."]}, "run_times": {"this_property": ["Our DFT code, r²SCAN+rVV10 single point with density of states (53 atoms, 48 k-points, 432-point k-mesh for the density of states): 1.7 min on 16 vCPUs (AMD EPYC)."]}}